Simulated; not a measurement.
{"formula": "Zr3TiCu2", "space_group": "P4/mmm", "property": "Bader charges", "method": {"name": "r²SCAN, with Bader's analysis of the density", "program": "our DFT code", "known_error": "In our tests on over 100 crystals, our DFT code's and VASP's mean charges of an element differed by 0.01 e in the median, and by about 0.3 e at most, in perchlorates, where our DFT code's match a calculation with all the electrons."}, "notes": ["Sites are numbered by element in the order of the structure's list, and are given only where an element's atoms differ by 0.05 e or more.", "A Bader charge is not an oxidation state: in a salt it's usually smaller, and in an alloy it also counts how the atoms share the space.", "Our own script averages the atoms' charges, and gives any maximum of the density on a bond between two like atoms of a non-metal or metalloid to those atoms.", "Electrons between the atoms, as in an electride, count as an atom's unless the density has a maximum there.", "The remaining notes are on the crystal's structure and ground state.", "r²SCAN can give a metal moments that are too large, or that the real one lacks, and can choose the wrong order."], "caution": "The crystal's structure or ground state is in some doubt; see the notes after the results.", "values": {"mean_charges_e": {"Zr": 0.73, "Ti": 0.28, "Cu": -1.23}, "charges_of_unlike_sites_e": {"Zr1": 1.22, "Zr2": 0.48}, "mean_basin_volumes_Å3": {"Zr": 18.4, "Ti": 16.6, "Cu": 19.0}}, "structure": {"cell": {"a": 3.189, "c": 10.791}, "sites": [["Zr", "1a", 0, 0, 0], ["Zr", "2g", 0, 0, 0.3161], ["Ti", "1d", 0.5, 0.5, 0.5], ["Cu", "2h", 0.5, 0.5, 0.1595]], "relaxed_in": "r²SCAN", "starting_structure": "a calculated one from the Alexandria database"}, "ground_state": {"method": "r²SCAN", "program": "our DFT code", "energy_above_hull_meV_per_atom": 68, "magnetic_order": "ferromagnetic", "kind_of_order_is_decided_in_this_method": false}, "notes_on_the_results": {"notes": ["The remaining notes are on the crystal's structure and ground state.", "Another structure of this formula, one from the Materials Project in space group P4mm, lies 53 meV per atom below the crystal.", "The magnetic order is undecided, since the lowest states are too close to rank with confidence."]}, "run_times": {"this_property": ["Our DFT code, r²SCAN single point with Bader charges (6 atoms, 968 k-points, spin-polarised): 81 s on 4 vCPUs (Intel Xeon)."]}}